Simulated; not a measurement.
{"material": "amorphous Ag₂₁Te₇₉", "family": "selector and phase-change alloys", "design": {"base": "Te", "second": "Ag", "second_percent": 21, "third": null, "third_percent": 0, "fourth": null, "fourth_percent": 0}, "nominal_atomic_percent": {"Ag": 21.0, "Te": 79.0}, "method": "The learned potential PET-MAD-S 1.6 cooled 6 melts of about 100 atoms (starting temperature 800 to 900 K) at 6.1 to 7 K/ps, under 1 GPa and with its pressure corrected to DFT's, to 45% of their starting temperature, and then to 300 K in a few ps. r²SCAN+rVV10 then relaxed each glass's atoms and volume at 0 K. The melts were cooled under a load, which was chosen to bring six trial glasses near their measured densities. So fast a quench leaves more disorder than a real glass has, and the composition may really crystallise or unmix. VASP then calculated the cells in r²SCAN+rVV10 at one k-point, without spin. A learned potential proposes how the ions follow a strain or a field, and directions in which it slides are pinned. That can leave one cell's modulus a fifth too high. The moduli are Voigt's averages, an upper bound. Neighbours are counted within 0.4 Å of the sum of their covalent radii but not across four-membered rings, and their means are over the atoms. The mean bond length averages each kind of bond's median. The formation energy is from the elements' crystals and molecules, with no correction. The electrons' responses are plain r²SCAN's. The spectrum is of independent electrons on a finer mesh, with the empty bands raised by HSE06's shift. Tauc's line is fitted where α is 100,000 to 400,000 per cm. The index is at 1550 nm, from that spectrum alone. The index leaves out the defects' absorption, below the Tauc gap or under 0.25 eV in r²SCAN. A nearly gapless cell's index can be a fifth from the others'.", "check_against_measurements": {"summary": "Against measurements on chalcogenide films and glasses, this method's mean error, and its root-mean-square error in a change, were: density 3% low and 4% (32 cases, and 1 with no value); Young's modulus 14% low and 20% (32 cases); index 7% high and 11% (18 cases); dielectric constant κ 4% high and 24% (8 cases, and 2 with no value); Tauc gap 22% low and 29% (27 cases). Over amorphous materials of all sorts, they were 1% high and 2% for 50 bond lengths, and 1% high and 13% for 53 coordination numbers. Between like materials the Tauc gap did no better than predicting no change. There were too few cases to judge dielectric constant κ. No formation energy or thermal conductivity was compared.", "properties": {"density": {"bar": "met", "least_change_taken_as_resolved": "10%"}, "Young's modulus": {"bar": "missed, with an error in a change of 20%, against a bar of 13% and 44% for predicting no change", "least_change_taken_as_resolved": "22%"}, "refractive index": {"bar": "missed, with an error in a change of 11%, against a bar of 3.5% and 22% for predicting no change", "least_change_taken_as_resolved": "13%"}, "mean bond length": {"bar": "missed, with an error in a change of 2.7% among films, against a bar of 2% and 22% for predicting no change", "least_change_taken_as_resolved": "4%"}, "mean coordination number": {"bar": "missed, with an error in a change of 13% (15% among films), against a bar of 10% and 69% for predicting no change", "least_change_taken_as_resolved": "17%"}}, "failed": {"Tauc gap, between like materials": "an error in a change of 29%, against a bar of 9% and 24% for predicting no change"}}, "density_g_per_cm3": {"mean": 6.543, "standard_error": 0.031, "cells": 6}, "youngs_modulus_gpa": {"mean": 28.023, "standard_error": 1.367, "cells": 5}, "refractive_index": {"mean": 5.529, "standard_error": 0.158, "cells": 4}, "mean_coordination": {"mean": 3.571, "standard_error": 0.042, "cells": 6}, "mean_bond_length_angstrom": {"mean": 2.878, "standard_error": 0.009, "cells": 6}, "formation_energy_ev_per_atom": {"mean": 0.068, "standard_error": 0.002, "cells": 6}, "neighbours": {"Ag": {"Ag": {"number": 0.635, "median_distance_angstrom": 2.954}, "Te": {"number": 4.405, "median_distance_angstrom": 2.848}}, "Te": {"Ag": {"number": 1.168, "median_distance_angstrom": 2.848}, "Te": {"number": 2.013, "median_distance_angstrom": 2.907}}}, "notes_on_the_results": {"remarks": ["Cell 1 gave no response to a field. Its gap in r²SCAN is under 0.25 eV, which is too narrow for a finite field.", "Cell 2 gave no response to a field. Its gap in r²SCAN is under 0.25 eV, which is too narrow for a finite field.", "Cell 3 gave no response to a field. Its gap in r²SCAN is under 0.25 eV, which is too narrow for a finite field.", "Cell 4 gave no response to a field. Its gap in r²SCAN is under 0.25 eV, which is too narrow for a finite field.", "Cell 4 gave no elastic constants. The learned potential, which proposes the ions' moves, kept sliding into other minima.", "HSE06's highest filled and lowest empty levels at Γ, which may be a defect's, lie 0.26, 0.28, 0.38, 0.35 eV apart in the cells. It puts the six levels on each side of the gap 0.18 eV further apart, on average, than r²SCAN does.", "No Tauc gap is given, since the fitted line ends below the cells' lowest transitions.", "The cells' own indices are 5.593, 5.056, 5.692, 5.771, and those cells' mean density is 6.558 g/cm³.", "These cells' mean spectrum absorbs at the index's wavelength (α is about 200,000 cm⁻¹), so that figure is the real part."]}, "run_times": ["melt and quench on the learned potential PET-MAD-S 1.6 (with VASP's single points, to correct its pressure), 6 runs (97 to 104 atoms): 4,708 to 5,902 s each on 4 vCPUs (AMD EPYC).", "r²SCAN+rVV10 relaxation in VASP, 6 runs (97 to 104 atoms): 1,238 to 3,081 s each on 16 vCPUs (AMD EPYC).", "a step, with no result, 4 runs: 96 to 354 s each on 16 vCPUs (AMD EPYC).", "r²SCAN+rVV10 elastic constants in VASP, 5 runs (97 to 104 atoms): 1,398 to 2,462 s each on 16 vCPUs (AMD EPYC, Intel Xeon).", "HSE06 levels in VASP, 4 runs (97 to 104 atoms): 287 to 372 s each on 16 vCPUs (AMD EPYC).", "r²SCAN optical spectrum in VASP, 4 runs (97 to 104 atoms): 992 to 1,500 s each on 16 vCPUs (AMD EPYC).", "r²SCAN+rVV10 elastic constants in VASP, with no result: 298 s on 16 vCPUs (AMD EPYC)."]}